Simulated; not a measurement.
{"reaction": "[TeO₂(OH)₄]²⁻ + 2 H⁺ + 2 e⁻ ⇌ [TeO₃]²⁻ + 3 H₂O", "what": "Reduction of Te(VI) with only water's ligands, at a net charge of −2, to Te(IV), with a proton for each electron", "about": "An equilibrium in water at 25 °C and infinite dilution, of the sort that decides what wet etches, cleans and polishes dissolve and keep in solution. A complex here has one central atom, and is given in its lowest form found, with whatever number of bound waters that has. Ions and ligands are crossed to fill series, so many of these species would really precipitate, polymerise or react further, or form too slowly to be seen, and none of that is considered.", "series": ["Reduction of M(VI) with only water's ligands, at a net charge of −2, to M(IV), with a proton for each electron", "Reduction of Te(VI) with only water's ligands, at a net charge of q, to Te(IV), with a proton for each electron"], "method": {"solvent": "There are two models of the water, both inside a continuum. The fuller one gives each solute 12 explicit outer waters, beyond any that are bound to its centre. The other has no outer waters. The continuum has no hydrogen bonds, and hydrates small or highly charged ions too weakly, so without outer waters a reaction that neutralises charge is often too favourable by many powers of ten.", "structures": "The learned potential OrbMol-v2, with a cheap continuum and corrections from DFT, searched the number of bound waters, the donors, the protons' places, the shape and the conformation. The lowest forms were then relaxed in B3LYP-D4 by PySCF, in C-PCM water with SMD's radii, with def2-SVP on H to F, def2-TZVP on heavier atoms (less the main groups' f functions), and diffuse functions on N, chalcogens and halogens. They were ranked by their free energy in ωB97M-V, the main method, less 8 kJ/mol for each bound water, which is our estimate of its gain from outer waters. The lowest was given outer waters, as were any close second and any likely form with one or two more bound waters, which may last only among outer ones. The lowest of those was then taken, by that method and the potential's vibrations, or by DFT's own where those were in doubt. It's used in every method. The model with no outer waters uses the form from which that cluster was begun, which needn't be its own lowest. Except under its clusters, a species is described below as it is with no outer waters.", "outer_waters": "The learned potential searched about 250 arrangements of the outer waters on that form, and B3LYP-D4 relaxed the whole of the likeliest cluster in which the solute keeps its protons and ligands. Its vibrations are from one-sided differences of DFT's forces, less the potential's estimate of their anharmonic error. A solute X has the chemical potential of X(H₂O)₁₂, less that of (H₂O)₁₂ at a twelfth of the liquid's concentration. One minimum so stands for the liquid's many arrangements. Bound waters may come off as it relaxes, which leaves more than 12 outer ones, and those further ones are subtracted at water's own chemical potential. The solute's conformation isn't searched again among the waters, so it may keep an inner hydrogen bond that they would really open. A free ligand, or an ion with only water's ligands, usually has the mean of two or three independent searches. Any CCSD(T) value with outer waters is ωB97M-V's, plus what CCSD(T) changes in the reaction without them, in which each proton is for this counted as H₃O⁺ less H₂O. There is none if a species has another form among the waters.", "free_energies": "All methods share the terms for nuclear motion: a rigid rotor with B3LYP-D4's unscaled harmonic vibrations, from differences of its forces, with Grimme's free-rotor entropy for modes under about 100 cm⁻¹. Small imaginary wavenumbers, which waters' nearly free turns often give, count as real. The terms include the spin's multiplicity and the symmetry number, which for a complex and its clusters is that of its donors on the nearest ideal polyhedron, halved if it's chiral and its ligand isn't. A linear complex has the whole molecule's, if that is larger. Other forms, conformers and orbital degeneracy aren't counted. Solutes are at 1 mol/L, and water is the pure liquid.", "energies": "Final energies are single points by PySCF, in the def2-TZVPD basis with density fitting, in SMD's continuum of water at 25 °C, with SMD18's radii for Br and I and at least 2 Å for each metal. Elements past Kr have def2's scalar-relativistic core potentials, and there is no other relativity, no spin–orbit coupling and no counterpoise correction. The second continuum is C-PCM, with 1.2 times the van der Waals radii (1.32 Å for H, and at least 2.4 Å for metals) and no surface tensions. The values in a vacuum are on the same structures. There most ions with two or more negative charges don't bind their last electrons, which only the basis holds in. CCSD(T) is a composite estimate of its basis limit in a vacuum, with ωB97M-V's solvation energy added: Hartree–Fock in quadruple zeta, MP2's correlation extrapolated from triple and quadruple zeta (both by PySCF), and Psi4's DLPNO-CCSD(T) less its local MP2 in triple zeta, with its normal cut-offs, but for a tight one on pairs and looser ones on triples. The bases are jun-cc-pV(n+d)Z for H, B to F and Al to Cl, cc-pwCVnZ for the d block, and aug-cc-pwCVnZ less its highest diffuse shell for the heavier p block, with core potentials from Cu on. The d block's outer cores and the heavier p block's d shells are correlated, and other cores are frozen. On 14 small reactions of ours, the local approximation was 0.014 eV (0.6% of their mean size) from canonical CCSD(T) on average, and at most 0.04 eV (3%), and bound every complex a little too weakly.", "water": "With outer waters, a water molecule's chemical potential is the step from (H₂O)₁₂ to (H₂O)₁₃, by the means of about 16 searches of each. Without them, it's that of one molecule in the continuum, at 55.34 mol/L.", "electrons": "The electron is at the standard hydrogen electrode, with H₂ gas at 1 bar calculated in the same method.", "properties": "Charges, spins and Wiberg's bond orders are of ωB97M-V's orbitals in SMD, in intrinsic atomic orbitals that are built on the free atoms' Hartree–Fock orbitals. The frontier levels are that calculation's too, where the lowest empty one is often a diffuse state, and the dipole is about the centre of mass.", "tests": "Of 464 species that were searched again with twice the starts, 13 came out over 14 kJ/mol lower with outer waters, which is 2.5 powers of ten in a constant, and 13 as much higher. The largest fall was 25 kJ/mol. Of 925 searches of outer waters on ions that had several, 1 ended over 25 kJ/mol above their middle one, or the lower of two. Such a stray is left out, but wouldn't be noticed in a complex with a ligand, which nearly always has only one. In 189 reactions with no outer waters, ωB97M-V/def2-QZVPPD was 2.9 kJ/mol from the main method on average (4.2% of their free energies' mean size). In 189 reactions with no outer waters, ωB97M-V by Psi4 was 0.9 kJ/mol from the main method on average (1.3% of their free energies' mean size).", "runs": "The runs below include those on rival forms, whose warnings needn't apply to the forms that are used."}, "results": [{"model": "with 12 outer waters", "equation": "[TeO₂(OH)₄]²⁻ + 2 H⁺ + 2 e⁻ ⇌ [TeO₃]²⁻ + 3 H₂O", "known_error": "Against 76 potentials that were measured, or follow from measured constants, ωB97M-V's values with 12 outer waters were 0.20 V off on average (34% of their mean size), with a mean error of +0.12. The other methods' average misses were: PBE0-D3(BJ) 0.19, r²SCAN-D4 0.31, CCSD(T) 0.08 (on 12). Between like-charged cases that differ only in the ion or the ligand, the 104 changes were off by 35% of their measured mean size, and 96% of the 83 of 0.2 V or more had the right sign. Within one oxidation state, the 46 changes were off by 14% of their measured mean size, and 100% of the 35 of 0.2 V or more had the right sign. The check of ωB97M-V, whose marks were 0.3 V, 50% and 85%, was passed. For the 2 with this case's charges, the mean error was −0.12. For the 47 with only water's ligands, the mean error was +0.14, with a standard deviation of 0.27. Too few have this ion to give an error for those.", "scatter": "Independent searches of one solute's outer waters scatter by about 6 kJ/mol, which here is a standard deviation of about 0.03 in the value.", "standard potential against the hydrogen electrode, in V": {"ωB97M-V": 0.94, "PBE0-D3(BJ)": 1.04, "r²SCAN-D4": 0.87, "CCSD(T)": 1.06}, "agreement": "The 4 methods agree in sign, and span 0.19, or 20% of ωB97M-V's value. They share the structures and the model of the water, whose errors aren't in that spread."}, {"model": "with no outer waters", "equation": "[TeO₂(OH)₄]²⁻ + 2 H⁺ + 2 e⁻ ⇌ [TeO₃]²⁻ + 3 H₂O", "known_error": "Against 76 potentials that were measured, or follow from measured constants, ωB97M-V's values with no outer waters were 0.47 V off on average (83% of their mean size), with a mean error of +0.43. The other methods' average misses were: PBE0-D3(BJ) 0.36, r²SCAN-D4 0.27, LC-ωPBE-D3(BJ) 0.44, CCSD(T) 0.29 (on 12). Between like-charged cases that differ only in the ion or the ligand, the 104 changes were off by 29% of their measured mean size, and 99% of the 83 of 0.2 V or more had the right sign. Within one oxidation state, the 46 changes were off by 18% of their measured mean size, and 100% of the 35 of 0.2 V or more had the right sign. The check of ωB97M-V, whose marks were 0.3 V, 50% and 85%, was missed. For the 2 with this case's charges, the mean error was −0.19. For the 47 with only water's ligands, the mean error was +0.43, with a standard deviation of 0.37. Too few have this ion to give an error for those.", "standard potential against the hydrogen electrode, in V": {"ωB97M-V": 0.95, "PBE0-D3(BJ)": 0.97, "r²SCAN-D4": 0.8, "LC-ωPBE-D3(BJ)": 0.93, "CCSD(T)": 1.06}, "agreement": "The 5 methods agree in sign, and span 0.26, or 27% of ωB97M-V's value. They share the structures and the model of the water, whose errors aren't in that spread.", "in_another_continuum": {"ωB97M-V in C-PCM": 0.83}}], "change_per_unit_of_pH_V": -0.059, "free_energy's_parts_kJ_per_mol, with H₂ as the reductant": {"ωB97M-V energy in a vacuum": 4.0, "ωB97M-V SMD solvation": -149.2, "B3LYP-D4 nuclear motion, with spin and symmetry": -38.2, "total with no outer waters": -183.4, "ωB97M-V change to the model with outer waters": 1.2, "total with 12 outer waters": -182.3}, "species": [{"species": "[TeO₂(OH)₄]²⁻", "spin": "singlet", "coordination_number": 6, "shape": "octahedral", "opposite_each_other": ["O and O", "OH and OH", "OH and OH"], "bonds_to_the_centre": [{"donor": "O", "B3LYP-D4_lengths_Å": [1.869, 1.888], "ωB97M-V_bond_orders": [0.87, 0.83]}, {"donor": "OH", "B3LYP-D4_lengths_Å": [2.047, 2.047, 2.047, 2.047], "ωB97M-V_bond_orders": [0.49, 0.49, 0.49, 0.49]}], "ωB97M-V_charges_e": {"Te": 2.75, "OH, on average": -0.58, "O, on average": -1.21}, "most_positive_proton": {"on": "O", "ωB97M-V_charge_e": 0.387, "B3LYP-D4_bond_length_Å": 0.972}, "ωB97M-V_levels_eV": {"highest filled": -9.792, "lowest empty": 0.399}, "ωB97M-V_dipole_D": 7.46, "ωB97M-V_SMD_solvation_energy_kJ_per_mol": -958.2, "CCSD_T1_diagnostic": 0.0173, "B3LYP-D4_zero_point_energy_kJ_per_mol": 150.8, "symmetry_number": 8, "searched": {"relaxations by the learned potential": 264, "constitutions ranked by DFT": 9, "forms that DFT began to relax": 7}, "other_forms": [{"form": "[TeO₄]²⁻", "spin": "singlet", "shape": "tetrahedral", "donors": {"O": 4}, "free_energy_above_it_with_no_outer_waters_kJ_per_mol": {"ωB97M-V": -10.7, "PBE0-D3(BJ)": -17.0, "r²SCAN-D4": -2.2, "LC-ωPBE-D3(BJ)": -13.5}}, {"form": "[TeO₃(OH)₂]²⁻", "spin": "singlet", "shape": "trigonal bipyramidal", "donors": {"O": 3, "OH": 2}, "free_energy_above_it_with_no_outer_waters_kJ_per_mol": {"ωB97M-V": 4.3, "PBE0-D3(BJ)": 1.1, "r²SCAN-D4": 9.2, "LC-ωPBE-D3(BJ)": 3.4}}], "B3LYP-D4_harmonic_wavenumbers_cm⁻¹": "178 178 187 244 247 250 254 264 280 283 289 312 316 449 465 466 471 664 714 904 913 916 941 3757 3757 3757 3759", "B3LYP-D4_atoms_Å": "Te 0.000 0.000 0.000; O 1.904 0.648 0.381; O 0.108 0.794 -1.689; O -1.899 -0.613 -0.456; O -0.745 1.760 0.734; O -0.109 -0.801 1.706; O 0.750 -1.725 -0.807; H 2.131 0.349 1.278; H -2.232 -1.103 0.315; H -0.902 1.628 1.684; H 0.810 -2.373 -0.084", "forms_compared_with_outer_waters": {"about": "Each is from its own search, and as DFT left it. Their free energies are by ωB97M-V and the learned potential's vibrations, and are unsure by about 10 kJ/mol. ", "forms": [{"form": "[TeO₂(OH)₄]²⁻", "spin": "singlet", "shape": "octahedral", "donors": {"OH": 4, "O": 2}, "free_energy_kJ_per_mol": 0}, {"form": "[TeO₄]²⁻", "spin": "singlet", "shape": "tetrahedral", "donors": {"O": 4}, "free_energy_kJ_per_mol": 22}]}, "its_clusters_with_outer_waters": [{"hydrogen_bonds_given_to_the_outer_waters": 4, "hydrogen_bonds_taken_from_them": 10, "ωB97M-V_charge_on_them_e": -0.67, "B3LYP-D4_bonds_to_the_centre_Å": {"O": [1.892, 1.913], "OH": [2.008, 2.01, 2.018, 2.025]}, "ωB97M-V_chemical_potential_less_that_with_no_outer_waters_kJ_per_mol": -40.4}, {"hydrogen_bonds_given_to_the_outer_waters": 3, "hydrogen_bonds_taken_from_them": 10, "ωB97M-V_charge_on_them_e": -0.69, "B3LYP-D4_bonds_to_the_centre_Å": {"O": [1.884, 1.915], "OH": [2.015, 2.015, 2.022, 2.029]}, "ωB97M-V_chemical_potential_less_that_with_no_outer_waters_kJ_per_mol": -33.4}], "the_first_cluster's_B3LYP-D4_atoms_Å": "Te 0.000 0.000 0.000; O 1.664 0.947 0.612; O 0.151 0.758 -1.727; O -1.653 -0.968 -0.634; O -1.230 1.478 0.578; O -0.138 -0.842 1.712; O 1.180 -1.513 -0.648; H 1.590 1.930 0.505; H -2.020 -1.504 0.102; H -0.862 2.004 1.329; H 1.462 -2.062 0.111; O -2.873 2.529 -1.398; H -2.323 2.169 -0.665; H -2.690 1.919 -2.144; O -0.004 3.417 -1.853; H 0.095 2.422 -1.803; H -0.966 3.535 -1.765; O 1.941 0.081 -3.607; H 1.329 0.349 -2.869; H 1.765 -0.875 -3.684; O -1.889 -2.098 -3.111; H -1.849 -1.736 -2.193; H -0.956 -2.349 -3.277; O 0.557 0.640 3.810; H 0.231 0.094 3.036; H 1.526 0.547 3.724; O -0.199 2.968 2.686; H -0.856 3.413 3.241; H 0.106 2.170 3.200; O 3.164 -0.019 2.697; H 2.675 0.374 1.933; H 2.918 -0.963 2.640; O 1.886 -2.495 2.031; H 1.065 -1.917 2.009; H 1.621 -3.321 2.460; O -2.289 -2.362 1.808; H -1.473 -1.785 1.895; H -2.986 -1.887 2.284; O -1.869 0.798 -3.457; H -1.109 0.770 -2.809; H -2.085 -0.149 -3.558; O 1.404 3.693 0.500; H 0.793 3.632 1.263; H 0.830 3.709 -0.305; O 0.902 -2.575 -3.130; H 1.010 -2.274 -2.192; H 1.293 -3.461 -3.167"}, {"species": "[TeO₃]²⁻", "spin": "singlet", "coordination_number": 3, "shape": "trigonal pyramidal", "bonds_to_the_centre": [{"donor": "O", "B3LYP-D4_lengths_Å": [1.903, 1.904, 1.904], "ωB97M-V_bond_orders": [0.91, 0.91, 0.91]}], "ωB97M-V_charges_e": {"Te": 1.86, "O, on average": -1.29}, "ωB97M-V_levels_eV": {"highest filled": -8.458, "lowest empty": 1.069}, "ωB97M-V_dipole_D": 9.84, "ωB97M-V_SMD_solvation_energy_kJ_per_mol": -1015.0, "CCSD_T1_diagnostic": 0.0258, "B3LYP-D4_zero_point_energy_kJ_per_mol": 16.4, "B3LYP-D4_symmetric_stretch_of_the_bonds_to_the_centre_cm⁻¹": 694, "symmetry_number": 3, "searched": {"relaxations by the learned potential": 264, "constitutions ranked by DFT": 13, "forms that DFT began to relax": 9}, "other_forms": [{"form": "[TeO₂(OH)₂]²⁻", "spin": "singlet", "shape": "seesaw", "donors": {"O": 2, "OH": 2}, "free_energy_above_it_with_no_outer_waters_kJ_per_mol": {"ωB97M-V": 11.5, "PBE0-D3(BJ)": 12.3, "r²SCAN-D4": 9.1, "LC-ωPBE-D3(BJ)": 15.5}}], "B3LYP-D4_harmonic_wavenumbers_cm⁻¹": "243 246 280 640 641 694", "B3LYP-D4_atoms_Å": "Te 0.000 0.000 0.000; O 1.544 -1.097 0.191; O 0.703 1.417 -1.060; O -0.965 -0.977 -1.318", "forms_compared_with_outer_waters": {"about": "Each is from its own search, and as DFT left it. Their free energies are by ωB97M-V and B3LYP-D4's vibrations, since the learned potential's were in doubt here.", "forms": [{"form": "[TeO₃]²⁻", "spin": "singlet", "shape": "trigonal pyramidal", "donors": {"O": 3}, "free_energy_kJ_per_mol": 0}, {"form": "[TeO₂(OH)₂]²⁻", "spin": "singlet", "shape": "seesaw", "donors": {"O": 2, "OH": 2}, "free_energy_kJ_per_mol": 11}]}, "its_clusters_with_outer_waters": [{"hydrogen_bonds_given_to_the_outer_waters": 0, "hydrogen_bonds_taken_from_them": 8, "ωB97M-V_charge_on_them_e": -0.83, "B3LYP-D4_bonds_to_the_centre_Å": {"O": [1.898, 1.906, 1.907]}, "ωB97M-V_chemical_potential_less_that_with_no_outer_waters_kJ_per_mol": -60.5}, {"hydrogen_bonds_given_to_the_outer_waters": 0, "hydrogen_bonds_taken_from_them": 9, "ωB97M-V_charge_on_them_e": -0.89, "B3LYP-D4_bonds_to_the_centre_Å": {"O": [1.904, 1.905, 1.905]}, "ωB97M-V_chemical_potential_less_that_with_no_outer_waters_kJ_per_mol": -65.1}], "the_first_cluster's_B3LYP-D4_atoms_Å": "Te 0.000 0.000 0.000; O 1.800 -0.448 -0.443; O 0.115 1.899 -0.118; O -0.822 -0.382 -1.668; O 2.642 -2.967 -0.228; H 3.424 -2.906 0.340; H 2.305 -2.028 -0.294; O 0.606 5.020 -2.093; H -0.224 4.483 -2.051; H 1.306 4.337 -1.958; O 0.596 6.017 0.457; H 1.410 6.530 0.572; H 0.616 5.716 -0.490; O -1.511 3.286 -1.738; H -1.531 2.688 -2.519; H -0.964 2.762 -1.087; O -1.243 1.284 -3.662; H -1.068 0.642 -2.906; H -2.049 0.956 -4.088; O 3.305 2.910 2.211; H 3.457 2.894 3.168; H 2.352 3.180 2.107; O 3.202 0.586 -2.476; H 4.094 0.584 -2.068; H 2.626 0.172 -1.772; O 5.579 0.602 -0.915; H 4.986 0.567 -0.116; H 5.966 1.490 -0.900; O 2.272 2.979 -1.326; H 2.654 2.246 -1.858; H 1.503 2.546 -0.863; O 3.810 0.388 1.133; H 3.013 0.115 0.599; H 3.593 1.275 1.503; O 0.709 3.584 1.854; H 0.675 4.452 1.392; H 0.452 2.916 1.156; O -1.379 -2.928 -2.200; H -2.344 -2.978 -2.255; H -1.185 -1.971 -1.978"}], "run_times": ["a search by a learned potential (OrbMol-v2, with a cheap continuum), with single points by B3LYP-D4 in C-PCM water in PySCF, 3 runs (3 to 13 atoms): 18 to 67 s each on 8 vCPUs (AMD EPYC, Intel Xeon).", "relaxation of the likeliest forms by B3LYP-D4 in C-PCM water, in PySCF (11 atoms): 169 s on 8 vCPUs (AMD EPYC).", "a search by a learned potential (OrbMol-v2, with a cheap continuum), with single points and forces by B3LYP-D4 in C-PCM water in PySCF, 2 runs (13 to 14 atoms): 128 to 173 s each on 8 vCPUs (AMD EPYC, Intel Xeon).", "relaxation of the likeliest forms by B3LYP-D4 in C-PCM water, in PySCF, 4 runs (3 to 10 atoms): 17 to 198 s each on 4 vCPUs (AMD EPYC).", "vibrations by B3LYP-D4 in C-PCM water, in PySCF, 7 runs (2 to 11 atoms): 5 to 251 s each on 4 vCPUs (AMD EPYC, Intel Xeon).", "def2-TZVPD single points in PySCF, in four functionals in SMD water, and in ωB97M-V also in C-PCM and a vacuum, 9 runs (2 to 11 atoms): 5 to 211 s each on 4 vCPUs (AMD EPYC, Intel Xeon).", "a search of outer waters by a learned potential (OrbMol-v2, with a cheap continuum), 8 runs (40 to 47 atoms): 339 to 889 s each on 32 vCPUs (AMD EPYC, Intel Xeon).", "relaxation with outer waters by B3LYP-D4 in C-PCM water, in PySCF, 8 runs (40 to 47 atoms): 446 to 1,042 s each on 16 vCPUs (AMD EPYC, Intel Xeon).", "def2-TZVPD single points in PySCF, in three functionals in SMD water, 6 runs (41 to 47 atoms): 514 to 830 s each on 16 vCPUs (AMD EPYC, Intel Xeon).", "vibrations with outer waters by B3LYP-D4 in C-PCM water, in PySCF, 8 runs (40 to 47 atoms): 1,170 to 1,888 s each on 32 vCPUs (AMD EPYC).", "a search for forms with more bound waters by a learned potential (OrbMol-v2, with a cheap continuum), with single points by B3LYP-D4 in C-PCM water in PySCF (13 atoms): 59 s on 8 vCPUs (AMD EPYC).", "def2-TZVPD single points in PySCF, in three functionals in SMD water, 2 runs (40 atoms): 1,002 to 1,133 s each on 8 vCPUs (AMD EPYC).", "relaxation by B3LYP-D4 in C-PCM water, in PySCF (2 atoms): 17 s on 4 vCPUs (AMD EPYC)."]}